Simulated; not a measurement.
{"material": "amorphous Zn₀.₈Si₀.₂O₁.₂ on GaN", "family": "amorphous insulators on GaN and silicon carbide", "design": {"channel": "GaN", "host": "Zn", "guest": "Si", "share": 0.2, "nitrogen": 0}, "what": "one periodic stack of amorphous Zn₀.₈Si₀.₂O₁.₂ and GaN(0001), with two interfaces", "formula": "Ga120Zn52H18N120O87Si13", "method": "Quenched from the melt with the learned potential PET-MAD, and partly relaxed in r²SCAN with the channel's inner planes held. The barriers use this stack's line-up, HSE06 edges for the channel, and dielectric-dependent PBE0 edges for the vibrating glass. The channel is two mirrored halves, whose backs are capped with hydrogen and face each other across a gap.", "check_against_measurements": {"summary": "Barriers for holes were compared with 18 photoemission values from three groups, mostly of simple oxides on GaN. A change of insulator within one group's values was 0.63 eV off, against 1.03 eV for predicting no change, but among the metal oxides alone it was hardly better than predicting no change. Barriers for electrons failed the same check (1.6 eV off, no better than no change), and oxynitrides, the interface's own dipole and the other properties are unchecked.", "properties": {"barrier for holes": {"bar": "missed, with an error in a change of 0.63 eV, where 0.5 was allowed and predicting no change gives 1.03", "least_change_taken_as_resolved": "0.65 eV"}}, "failed": {"barrier for electrons": "an error in a change of 1.63 eV, against a bar of 0.50 and 1.60 for predicting no change"}}, "known_limit": "Against 12 measured cases on GaN and SiC, ten of this method's conduction edges were within about 0.8 eV, as often high as low. MgO's was about 3 eV too low, and that of an oxide of Al and Ti 1.5 eV too high. So a change in the barrier for electrons between insulators was no better than predicting none.", "caveats": ["By our own rule, a cell is partly crystallised if its cations' strongest Bragg peak is over half a perfect crystal's. Glassy ones have 0.15 to 0.4 of it, and some lie between.", "The hybrid's gaps of these glasses can miss those of real films by about 2 eV either way. Silica's is 9.9 eV against a measured 8.9 (Afanas'ev and Stesmans, 2000), and MgO's barriers on GaN are 2.3 eV for holes and 0.1 for electrons, against a measured 1.2 and 2.8 (Supardan and colleagues, 2019)."], "against_photoemission": "This very pair wasn't compared. In the check's ZnO on GaN, the barrier for holes is 0.71 eV below one group's measured value. This design may miss by another amount.", "quench_ps": 14.1, "partly_crystallised": false, "strongest_bragg_peak_of_the_cations": 0.192, "barriers_ev": {"electrons": 0.615, "holes": 0.627}, "r2scan_gap_at_one_k_point_ev": 1.845, "largest_force_left_ev_angstrom": 0.065, "structure_from_learned_potential": {"lattice_angstrom": [[9.567, 5.524, 0.0], [-9.567, 5.524, 0.0], [0.0, 0.0, 48.886]], "sites_fractional": [["Ga", 0.0047, 0.5015, 0.5743], ["Ga", 0.1765, 0.8389, 0.5748], ["Ga", 0.0035, 0.0038, 0.5733], ["Ga", 0.1706, 0.3355, 0.5726], ["Ga", 0.3384, 0.6663, 0.5747], ["Ga", 0.336, 0.1709, 0.5714], ["Ga", 0.5004, 0.4997, 0.5708], ["Ga", 0.6711, 0.8361, 0.5737], ["Ga", 0.504, 0.0051, 0.5735], ["Ga", 0.6741, 0.3458, 0.5755], ["Ga", 0.843, 0.672, 0.5732], ["Ga", 0.8345, 0.1679, 0.574], ["N", 0.1723, 0.6701, 0.5618], ["N", 0.3378, 0.0049, 0.5603], ["N", 0.1693, 0.1696, 0.5596], ["N", 0.3344, 0.5017, 0.5594], ["N", 0.5025, 0.8358, 0.561], ["N", 0.5066, 0.3358, 0.5601], ["N", 0.6718, 0.6677, 0.5612], ["N", 0.8358, 0.0025, 0.5604], ["N", 0.6708, 0.1759, 0.5619], ["N", 0.8397, 0.5044, 0.5606], ["N", 0.0083, 0.8382, 0.5611], ["N", 0.0027, 0.3328, 0.5608], ["Ga", 0.1674, 0.6671, 0.5214], ["Ga", 0.3336, 1.0, 0.5206], ["Ga", 0.1665, 0.1669, 0.5202], ["Ga", 0.3327, 0.5005, 0.5201], ["Ga", 0.4999, 0.8333, 0.5211], ["Ga", 0.5017, 0.3334, 0.5203], ["Ga", 0.668, 0.6675, 0.5208], ["Ga", 0.8336, 0.0005, 0.5208], ["Ga", 0.6673, 0.1684, 0.5214], ["Ga", 0.834, 0.5, 0.5209], ["Ga", 0.0016, 0.8341, 0.521], ["Ga", 0.0001, 0.333, 0.5209], ["N", 0.0, 0.5, 0.5077], ["N", 0.1667, 0.8333, 0.5077], ["N", 0.0, 0.0, 0.5077], ["N", 0.1667, 0.3333, 0.5077], ["N", 0.3333, 0.6667, 0.5077], ["N", 0.3333, 0.1667, 0.5077], ["N", 0.5, 0.5, 0.5077], ["N", 0.6667, 0.8333, 0.5077], ["N", 0.5, 0.0, 0.5077], ["N", 0.6667, 0.3333, 0.5077], ["N", 0.8333, 0.6667, 0.5077], ["N", 0.8333, 0.1667, 0.5077], ["Ga", 0.0, 0.5, 0.4677], ["Ga", 0.1667, 0.8333, 0.4677], ["Ga", 0.0, 0.0, 0.4677], ["Ga", 0.1667, 0.3333, 0.4677], ["Ga", 0.3333, 0.6667, 0.4677], ["Ga", 0.3333, 0.1667, 0.4677], ["Ga", 0.5, 0.5, 0.4677], ["Ga", 0.6667, 0.8333, 0.4677], ["Ga", 0.5, 0.0, 0.4677], ["Ga", 0.6667, 0.3333, 0.4677], ["Ga", 0.8333, 0.6667, 0.4677], ["Ga", 0.8333, 0.1667, 0.4677], ["N", 0.1667, 0.6667, 0.4546], ["N", 0.3333, 1.0, 0.4546], ["N", 0.1667, 0.1667, 0.4546], ["N", 0.3333, 0.5, 0.4546], ["N", 0.5, 0.8333, 0.4546], ["N", 0.5, 0.3333, 0.4546], ["N", 0.6667, 0.6667, 0.4546], ["N", 0.8333, 1.0, 0.4546], ["N", 0.6667, 0.1667, 0.4546], ["N", 0.8333, 0.5, 0.4546], ["N", 0.0, 0.8333, 0.4546], ["N", 1.0, 0.3333, 0.4546], ["Ga", 0.1667, 0.6667, 0.4146], ["Ga", 0.3333, 1.0, 0.4146], ["Ga", 0.1667, 0.1667, 0.4146], ["Ga", 0.3333, 0.5, 0.4146], ["Ga", 0.5, 0.8333, 0.4146], ["Ga", 0.5, 0.3333, 0.4146], ["Ga", 0.6667, 0.6667, 0.4146], ["Ga", 0.8333, 1.0, 0.4146], ["Ga", 0.6667, 0.1667, 0.4146], ["Ga", 0.8333, 0.5, 0.4146], ["Ga", 0.0, 0.8333, 0.4146], ["Ga", 1.0, 0.3333, 0.4146], ["N", 0.0, 0.5, 0.4015], ["N", 0.1667, 0.8333, 0.4015], ["N", 0.0, 0.0, 0.4015], ["N", 0.1667, 0.3333, 0.4015], ["N", 0.3333, 0.6667, 0.4015], ["N", 0.3333, 0.1667, 0.4015], ["N", 0.5, 0.5, 0.4015], ["N", 0.6667, 0.8333, 0.4015], ["N", 0.5, 0.0, 0.4015], ["N", 0.6667, 0.3333, 0.4015], ["N", 0.8333, 0.6667, 0.4015], ["N", 0.8333, 0.1667, 0.4015], ["Ga", 0.0, 0.5, 0.3614], ["Ga", 0.1667, 0.8333, 0.3614], ["Ga", 0.0, 0.0, 0.3614], ["Ga", 0.1667, 0.3333, 0.3614], ["Ga", 0.3333, 0.6667, 0.3614], ["Ga", 0.3333, 0.1667, 0.3614], ["Ga", 0.5, 0.5, 0.3614], ["Ga", 0.6667, 0.8333, 0.3614], ["Ga", 0.5, 0.0, 0.3614], ["Ga", 0.6667, 0.3333, 0.3614], ["Ga", 0.8333, 0.6667, 0.3614], ["Ga", 0.8333, 0.1667, 0.3614], ["N", 0.1667, 0.6667, 0.3483], ["N", 0.3333, 1.0, 0.3483], ["N", 0.1667, 0.1667, 0.3483], ["N", 0.3333, 0.5, 0.3483], ["N", 0.5, 0.8333, 0.3483], ["N", 0.5, 0.3333, 0.3483], ["N", 0.6667, 0.6667, 0.3483], ["N", 0.8333, 1.0, 0.3483], ["N", 0.6667, 0.1667, 0.3483], ["N", 0.8333, 0.5, 0.3483], ["N", 0.0, 0.8333, 0.3483], ["N", 1.0, 0.3333, 0.3483], ["H", 0.3333, 1.0, 0.3275], ["H", 0.1667, 0.1667, 0.3275], ["H", 0.3333, 0.5, 0.3275], ["H", 0.5, 0.8333, 0.3275], ["H", 0.6667, 0.6667, 0.3275], ["H", 0.6667, 0.1667, 0.3275], ["H", 0.8333, 0.5, 0.3275], ["H", 0.0, 0.8333, 0.3275], ["H", 1.0, 0.3333, 0.3275], ["Ga", 0.0012, 0.5008, 0.0027], ["Ga", 0.1648, 0.8293, 0.9983], ["Ga", 0.9979, 0.9994, 0.0004], ["Ga", 0.1672, 0.333, 0.9998], ["Ga", 0.3316, 0.6663, 0.0007], ["Ga", 0.3251, 0.1659, 0.9994], ["Ga", 0.5017, 0.5002, 0.9978], ["Ga", 0.6628, 0.8365, 0.9994], ["Ga", 0.4957, 0.9997, 0.0002], ["Ga", 0.6669, 0.3327, 0.9999], ["Ga", 0.8349, 0.6616, 0.9989], ["Ga", 0.8326, 0.1666, 0.0071], ["N", 0.166, 0.6668, 0.0141], ["N", 0.3287, 0.0008, 0.0126], ["N", 0.1617, 0.1662, 0.0138], ["N", 0.3341, 0.4975, 0.0126], ["N", 0.4974, 0.8342, 0.0135], ["N", 0.4973, 0.3302, 0.0117], ["N", 0.6689, 0.6695, 0.0112], ["N", 0.8318, 0.9988, 0.0138], ["N", 0.6653, 0.1656, 0.0138], ["N", 0.832, 0.4974, 0.0148], ["N", 0.9983, 0.8327, 0.0119], ["N", 0.0016, 0.3324, 0.0138], ["Ga", 0.1674, 0.6679, 0.0535], ["Ga", 0.3321, 0.0, 0.0525], ["Ga", 0.1665, 0.1667, 0.0533], ["Ga", 0.3342, 0.4997, 0.0527], ["Ga", 0.4997, 0.8335, 0.0531], ["Ga", 0.4993, 0.3329, 0.0523], ["Ga", 0.6671, 0.6666, 0.052], ["Ga", 0.8332, 0.9979, 0.054], ["Ga", 0.6647, 0.1667, 0.054], ["Ga", 0.8329, 0.5, 0.0537], ["Ga", 0.0001, 0.8326, 0.0524], ["Ga", 0.0021, 0.3347, 0.0542], ["N", 0.0, 0.5, 0.0662], ["N", 0.1667, 0.8333, 0.0662], ["N", 0.0, 0.0, 0.0662], ["N", 0.1667, 0.3333, 0.0662], ["N", 0.3333, 0.6667, 0.0662], ["N", 0.3333, 0.1667, 0.0662], ["N", 0.5, 0.5, 0.0662], ["N", 0.6667, 0.8333, 0.0662], ["N", 0.5, 0.0, 0.0662], ["N", 0.6667, 0.3333, 0.0662], ["N", 0.8333, 0.6667, 0.0662], ["N", 0.8333, 0.1667, 0.0662], ["Ga", 0.0, 0.5, 0.1063], ["Ga", 0.1667, 0.8333, 0.1063], ["Ga", 0.0, 0.0, 0.1063], ["Ga", 0.1667, 0.3333, 0.1063], ["Ga", 0.3333, 0.6667, 0.1063], ["Ga", 0.3333, 0.1667, 0.1063], ["Ga", 0.5, 0.5, 0.1063], ["Ga", 0.6667, 0.8333, 0.1063], ["Ga", 0.5, 0.0, 0.1063], ["Ga", 0.6667, 0.3333, 0.1063], ["Ga", 0.8333, 0.6667, 0.1063], ["Ga", 0.8333, 0.1667, 0.1063], ["N", 0.1667, 0.6667, 0.1193], ["N", 0.3333, 1.0, 0.1193], ["N", 0.1667, 0.1667, 0.1193], ["N", 0.3333, 0.5, 0.1193], ["N", 0.5, 0.8333, 0.1193], ["N", 0.5, 0.3333, 0.1193], ["N", 0.6667, 0.6667, 0.1193], ["N", 0.8333, 1.0, 0.1193], ["N", 0.6667, 0.1667, 0.1193], ["N", 0.8333, 0.5, 0.1193], ["N", 0.0, 0.8333, 0.1193], ["N", 1.0, 0.3333, 0.1193], ["Ga", 0.1667, 0.6667, 0.1594], ["Ga", 0.3333, 1.0, 0.1594], ["Ga", 0.1667, 0.1667, 0.1594], ["Ga", 0.3333, 0.5, 0.1594], ["Ga", 0.5, 0.8333, 0.1594], ["Ga", 0.5, 0.3333, 0.1594], ["Ga", 0.6667, 0.6667, 0.1594], ["Ga", 0.8333, 1.0, 0.1594], ["Ga", 0.6667, 0.1667, 0.1594], ["Ga", 0.8333, 0.5, 0.1594], ["Ga", 0.0, 0.8333, 0.1594], ["Ga", 1.0, 0.3333, 0.1594], ["N", 0.0, 0.5, 0.1725], ["N", 0.1667, 0.8333, 0.1725], ["N", 0.0, 0.0, 0.1725], ["N", 0.1667, 0.3333, 0.1725], ["N", 0.3333, 0.6667, 0.1725], ["N", 0.3333, 0.1667, 0.1725], ["N", 0.5, 0.5, 0.1725], ["N", 0.6667, 0.8333, 0.1725], ["N", 0.5, 0.0, 0.1725], ["N", 0.6667, 0.3333, 0.1725], ["N", 0.8333, 0.6667, 0.1725], ["N", 0.8333, 0.1667, 0.1725], ["Ga", 0.0, 0.5, 0.2125], ["Ga", 0.1667, 0.8333, 0.2125], ["Ga", 0.0, 0.0, 0.2125], ["Ga", 0.1667, 0.3333, 0.2125], ["Ga", 0.3333, 0.6667, 0.2125], ["Ga", 0.3333, 0.1667, 0.2125], ["Ga", 0.5, 0.5, 0.2125], ["Ga", 0.6667, 0.8333, 0.2125], ["Ga", 0.5, 0.0, 0.2125], ["Ga", 0.6667, 0.3333, 0.2125], ["Ga", 0.8333, 0.6667, 0.2125], ["Ga", 0.8333, 0.1667, 0.2125], ["N", 0.1667, 0.6667, 0.2256], ["N", 0.3333, 1.0, 0.2256], ["N", 0.1667, 0.1667, 0.2256], ["N", 0.3333, 0.5, 0.2256], ["N", 0.5, 0.8333, 0.2256], ["N", 0.5, 0.3333, 0.2256], ["N", 0.6667, 0.6667, 0.2256], ["N", 0.8333, 1.0, 0.2256], ["N", 0.6667, 0.1667, 0.2256], ["N", 0.8333, 0.5, 0.2256], ["N", 0.0, 0.8333, 0.2256], ["N", 1.0, 0.3333, 0.2256], ["H", 0.3333, 1.0, 0.2465], ["H", 0.1667, 0.1667, 0.2465], ["H", 0.3333, 0.5, 0.2465], ["H", 0.5, 0.8333, 0.2465], ["H", 0.6667, 0.6667, 0.2465], ["H", 0.6667, 0.1667, 0.2465], ["H", 0.8333, 0.5, 0.2465], ["H", 0.0, 0.8333, 0.2465], ["H", 1.0, 0.3333, 0.2465], ["O", 0.7517, 0.4163, 0.8428], ["Zn", 0.4287, 0.33, 0.8053], ["Zn", 0.1202, 0.736, 0.9265], ["O", 0.4692, 0.9571, 0.7644], ["Zn", 0.1557, 0.5028, 0.6331], ["Si", 0.6652, 0.9092, 0.8877], ["Si", 0.8765, 0.8704, 0.8041], ["O", 0.8189, 0.937, 0.9007], ["O", 0.5713, 0.2788, 0.8036], ["O", 0.4984, 0.0076, 0.6111], ["Zn", 0.4342, 0.2883, 0.683], ["O", 0.4122, 0.098, 0.6671], ["O", 0.7675, 0.6384, 0.8682], ["O", 0.3413, 0.1978, 0.6097], ["Zn", 0.1173, 0.5845, 0.8149], ["Zn", 0.6877, 0.4499, 0.8793], ["O", 0.897, 0.0602, 0.6634], ["O", 0.2037, 0.6644, 0.6588], ["O", 0.5211, 0.4921, 0.9613], ["O", 0.6711, 0.2729, 0.8935], ["Zn", 0.1748, 0.5051, 0.9437], ["O", 0.3272, 0.6536, 0.964], ["Si", 0.3378, 0.3344, 0.623], ["O", 0.5641, 0.7533, 0.7471], ["Zn", 0.4818, 0.7571, 0.941], ["Zn", 0.1576, 0.9595, 0.7808], ["Zn", 0.378, 0.8382, 0.7322], ["Si", 0.5585, 0.5468, 0.9302], ["O", 0.1892, 0.3253, 0.6116], ["O", 0.2233, 0.8558, 0.7156], ["O", 0.7554, 0.1973, 0.813], ["O", 0.1834, 0.616, 0.9117], ["O", 0.8662, 0.528, 0.6557], ["O", 0.868, 0.4696, 0.9204], ["Zn", 0.5402, 0.6568, 0.6267], ["O", 0.7933, 0.86, 0.7756], ["Zn", 0.1142, 0.0907, 0.8362], ["O", 0.013, 0.0101, 0.6106], ["O", 0.184, 0.0034, 0.8582], ["O", 0.6712, 0.5994, 0.6458], ["O", 0.0385, 0.8293, 0.9093], ["O", 0.3489, 0.062, 0.9113], ["Si", 0.1341, 0.1633, 0.9487], ["O", 0.709, 0.69, 0.9278], ["Si", 0.7721, 0.5485, 0.6318], ["O", 0.0155, 0.3477, 0.7556], ["Zn", 0.1679, 0.0169, 0.8973], ["O", 0.0606, 0.6573, 0.755], ["Zn", 0.3351, 0.2406, 0.744], ["O", 0.7698, 0.1236, 0.7517], ["O", 0.5503, 0.9627, 0.7095], ["Zn", 0.3721, 0.0618, 0.629], ["O", 0.5658, 0.764, 0.8699], ["O", 0.2418, 0.5006, 0.8604], ["Zn", 0.3397, 0.4998, 0.7915], ["O", 0.7951, 0.8902, 0.8294], ["O", 0.7133, 0.3487, 0.9637], ["Zn", 0.5998, 0.728, 0.8318], ["Zn", 0.7015, 0.0208, 0.8311], ["Zn", 0.3522, 0.6851, 0.6815], ["O", 0.1852, 0.8319, 0.9615], ["O", 0.069, 0.6469, 0.8475], ["O", 0.8687, 0.6302, 0.9632], ["O", 0.0016, 0.477, 0.6108], ["O", 0.5558, 0.8651, 0.8094], ["Zn", 0.9292, 0.2971, 0.7916], ["Zn", 0.8439, 0.3311, 0.6315], ["O", 0.742, 0.5966, 0.7531], ["O", 0.9366, 0.2171, 0.7069], ["Si", 0.856, 0.4845, 0.9533], ["O", 0.6678, 0.8308, 0.6109], ["O", 0.1136, 0.1513, 0.9161], ["Si", 0.8209, 0.3112, 0.9066], ["O", 0.3424, 0.6451, 0.6127], ["Zn", 0.1687, 0.8495, 0.8411], ["Zn", 0.038, 0.867, 0.6263], ["Zn", 0.4984, 0.2357, 0.9115], ["O", 0.702, 0.3987, 0.6141], ["Zn", 0.4662, 0.1213, 0.7781], ["Si", 0.1649, 0.3602, 0.8413], ["Zn", 0.8533, 0.7543, 0.898], ["Zn", 0.6224, 0.8359, 0.7091], ["O", 0.8164, 0.1949, 0.9275], ["O", 0.5007, 0.0337, 0.9637], ["Si", 0.0702, 0.759, 0.7299], ["O", 0.2068, 0.8676, 0.613], ["O", 0.8586, 0.4408, 0.7944], ["Zn", 0.3749, 0.8241, 0.796], ["Zn", 0.9279, 0.92, 0.6786], ["Si", 0.9007, 0.2022, 0.6745], ["Zn", 0.8349, 0.801, 0.7401], ["Zn", 0.1514, 0.5467, 0.7517], ["Zn", 0.3422, 0.8066, 0.6303], ["O", 0.8227, 0.1553, 0.6121], ["Zn", 0.087, 0.5333, 0.8779], ["O", 0.9981, 0.4843, 0.9648], ["O", 0.0338, 0.0046, 0.8024], ["O", 0.5041, 0.8639, 0.6557], ["O", 0.0172, 0.325, 0.655], ["O", 0.4364, 0.5817, 0.9202], ["Zn", 0.6478, 0.0517, 0.9415], ["O", 0.0781, 0.2134, 0.8578], ["O", 0.1503, 0.3126, 0.961], ["Zn", 0.8122, 0.461, 0.6936], ["O", 0.8765, 0.6789, 0.6113], ["O", 0.0714, 0.8862, 0.6661], ["O", 0.9896, 0.027, 0.9624], ["O", 0.9477, 0.3398, 0.886], ["O", 0.5526, 0.4273, 0.9097], ["Zn", 0.9969, 0.1587, 0.6274], ["Zn", 0.6046, 0.1186, 0.7336], ["O", 0.0347, 0.8699, 0.7455], ["O", 0.6652, 0.8809, 0.9629], ["Si", 0.7298, 0.332, 0.815], ["O", 0.3949, 0.4378, 0.7569], ["Zn", 0.5519, 0.0433, 0.6738], ["Zn", 0.6494, 0.4163, 0.7375], ["O", 0.7229, 0.0471, 0.8691], ["Zn", 0.8918, 0.6096, 0.7765], ["O", 0.7535, 0.1998, 0.6668], ["O", 0.2836, 0.6396, 0.7225], ["Zn", 0.0576, 0.6968, 0.6705], ["O", 0.8085, 0.3476, 0.7244], ["O", 0.3522, 0.3465, 0.6548], ["Zn", 0.3917, 0.612, 0.8848], ["O", 0.0635, 0.3865, 0.821], ["Zn", 0.3275, 0.0045, 0.9475], ["O", 0.5299, 0.5667, 0.8074], ["Zn", 0.6454, 0.6105, 0.685], ["Zn", 0.6093, 0.6373, 0.772], ["O", 0.6205, 0.4343, 0.6975], ["Zn", 0.6536, 0.9813, 0.6277], ["O", 0.5233, 0.2276, 0.7428], ["O", 0.2804, 0.1811, 0.7081], ["O", 0.7797, 0.8053, 0.7026], ["O", 0.2204, 0.8525, 0.8037], ["Zn", 0.6433, 0.9233, 0.7713], ["Zn", 0.413, 0.5695, 0.7296], ["Si", 0.8847, 0.2608, 0.7345], ["O", 0.8908, 0.7287, 0.8068], ["O", 0.5651, 0.9017, 0.9131], ["O", 0.962, 0.6612, 0.7059], ["O", 0.2562, 0.614, 0.7877], ["Zn", 0.8768, 0.6236, 0.8403], ["O", 0.3091, 0.1553, 0.7804], ["O", 0.4655, 0.4734, 0.6081], ["Zn", 0.8155, 0.8887, 0.9404], ["Zn", 0.9508, 0.1535, 0.8907], ["Zn", 0.2417, 0.0094, 0.6918], ["O", 0.2725, 0.3397, 0.8211], ["O", 0.2676, 0.1513, 0.9619], ["O", 0.4913, 0.6413, 0.6926]]}, "structure_after_r2scan": {"lattice_angstrom": [[9.567, 5.524, 0.0], [-9.567, 5.524, 0.0], [0.0, 0.0, 48.886]], "sites_fractional": [["Ga", 0.0028, 0.5007, 0.5744], ["Ga", 0.1748, 0.8389, 0.5752], ["Ga", 0.002, 0.0036, 0.5735], ["Ga", 0.1688, 0.3348, 0.5727], ["Ga", 0.3364, 0.6657, 0.5752], ["Ga", 0.3347, 0.1704, 0.5717], ["Ga", 0.4987, 0.4993, 0.5712], ["Ga", 0.669, 0.8358, 0.5744], ["Ga", 0.5023, 0.0048, 0.5739], ["Ga", 0.6727, 0.3456, 0.5757], ["Ga", 0.8412, 0.6715, 0.5735], ["Ga", 0.8328, 0.1672, 0.5743], ["N", 0.1707, 0.6699, 0.562], ["N", 0.3364, 0.0046, 0.5604], ["N", 0.1683, 0.1692, 0.5597], ["N", 0.333, 0.5015, 0.5596], ["N", 0.5008, 0.8354, 0.5612], ["N", 0.5051, 0.3356, 0.5602], ["N", 0.67, 0.6676, 0.5615], ["N", 0.8339, 0.0014, 0.5606], ["N", 0.6693, 0.1755, 0.562], ["N", 0.8382, 0.5043, 0.5606], ["N", 0.0067, 0.8377, 0.5612], ["N", 0.0013, 0.3321, 0.5608], ["Ga", 0.1674, 0.6672, 0.5217], ["Ga", 0.3335, 1.0, 0.5207], ["Ga", 0.1664, 0.1669, 0.5203], ["Ga", 0.3326, 0.5005, 0.5203], ["Ga", 0.4997, 0.8332, 0.5213], ["Ga", 0.5015, 0.3334, 0.5205], ["Ga", 0.6678, 0.6675, 0.5211], ["Ga", 0.8333, 0.0003, 0.521], ["Ga", 0.6671, 0.1684, 0.5215], ["Ga", 0.8338, 0.5002, 0.521], ["Ga", 0.0015, 0.8341, 0.5212], ["Ga", 1.0, 0.3329, 0.521], ["N", 0.0, 0.5, 0.5077], ["N", 0.1667, 0.8333, 0.5077], ["N", 0.0, 0.0, 0.5077], ["N", 0.1667, 0.3333, 0.5077], ["N", 0.3333, 0.6667, 0.5077], ["N", 0.3333, 0.1667, 0.5077], ["N", 0.5, 0.5, 0.5077], ["N", 0.6667, 0.8333, 0.5077], ["N", 0.5, 0.0, 0.5077], ["N", 0.6667, 0.3333, 0.5077], ["N", 0.8333, 0.6667, 0.5077], ["N", 0.8333, 0.1667, 0.5077], ["Ga", 0.0, 0.5, 0.4677], ["Ga", 0.1667, 0.8333, 0.4677], ["Ga", 0.0, 0.0, 0.4677], ["Ga", 0.1667, 0.3333, 0.4677], ["Ga", 0.3333, 0.6667, 0.4677], ["Ga", 0.3333, 0.1667, 0.4677], ["Ga", 0.5, 0.5, 0.4677], ["Ga", 0.6667, 0.8333, 0.4677], ["Ga", 0.5, 0.0, 0.4677], ["Ga", 0.6667, 0.3333, 0.4677], ["Ga", 0.8333, 0.6667, 0.4677], ["Ga", 0.8333, 0.1667, 0.4677], ["N", 0.1667, 0.6667, 0.4546], ["N", 0.3333, 1.0, 0.4546], ["N", 0.1667, 0.1667, 0.4546], ["N", 0.3333, 0.5, 0.4546], ["N", 0.5, 0.8333, 0.4546], ["N", 0.5, 0.3333, 0.4546], ["N", 0.6667, 0.6667, 0.4546], ["N", 0.8333, 1.0, 0.4546], ["N", 0.6667, 0.1667, 0.4546], ["N", 0.8333, 0.5, 0.4546], ["N", 0.0, 0.8333, 0.4546], ["N", 1.0, 0.3333, 0.4546], ["Ga", 0.1667, 0.6667, 0.4146], ["Ga", 0.3333, 1.0, 0.4146], ["Ga", 0.1667, 0.1667, 0.4146], ["Ga", 0.3333, 0.5, 0.4146], ["Ga", 0.5, 0.8333, 0.4146], ["Ga", 0.5, 0.3333, 0.4146], ["Ga", 0.6667, 0.6667, 0.4146], ["Ga", 0.8333, 1.0, 0.4146], ["Ga", 0.6667, 0.1667, 0.4146], ["Ga", 0.8333, 0.5, 0.4146], ["Ga", 0.0, 0.8333, 0.4146], ["Ga", 1.0, 0.3333, 0.4146], ["N", 0.0, 0.5, 0.4015], ["N", 0.1667, 0.8333, 0.4015], ["N", 0.0, 0.0, 0.4015], ["N", 0.1667, 0.3333, 0.4015], ["N", 0.3333, 0.6667, 0.4015], ["N", 0.3333, 0.1667, 0.4015], ["N", 0.5, 0.5, 0.4015], ["N", 0.6667, 0.8333, 0.4015], ["N", 0.5, 0.0, 0.4015], ["N", 0.6667, 0.3333, 0.4015], ["N", 0.8333, 0.6667, 0.4015], ["N", 0.8333, 0.1667, 0.4015], ["Ga", 0.0, 0.5, 0.3614], ["Ga", 0.1667, 0.8333, 0.3614], ["Ga", 0.0, 0.0, 0.3614], ["Ga", 0.1667, 0.3333, 0.3614], ["Ga", 0.3333, 0.6667, 0.3614], ["Ga", 0.3333, 0.1667, 0.3614], ["Ga", 0.5, 0.5, 0.3614], ["Ga", 0.6667, 0.8333, 0.3614], ["Ga", 0.5, 0.0, 0.3614], ["Ga", 0.6667, 0.3333, 0.3614], ["Ga", 0.8333, 0.6667, 0.3614], ["Ga", 0.8333, 0.1667, 0.3614], ["N", 0.1667, 0.6667, 0.3483], ["N", 0.3333, 1.0, 0.3483], ["N", 0.1667, 0.1667, 0.3483], ["N", 0.3333, 0.5, 0.3483], ["N", 0.5, 0.8333, 0.3483], ["N", 0.5, 0.3333, 0.3483], ["N", 0.6667, 0.6667, 0.3483], ["N", 0.8333, 1.0, 0.3483], ["N", 0.6667, 0.1667, 0.3483], ["N", 0.8333, 0.5, 0.3483], ["N", 0.0, 0.8333, 0.3483], ["N", 1.0, 0.3333, 0.3483], ["H", 0.3333, 1.0, 0.3275], ["H", 0.1667, 0.1667, 0.3275], ["H", 0.3333, 0.5, 0.3275], ["H", 0.5, 0.8333, 0.3275], ["H", 0.6667, 0.6667, 0.3275], ["H", 0.6667, 0.1667, 0.3275], ["H", 0.8333, 0.5, 0.3275], ["H", 0.0, 0.8333, 0.3275], ["H", 1.0, 0.3333, 0.3275], ["Ga", 0.9998, 0.4999, 0.0013], ["Ga", 0.1622, 0.8269, 0.998], ["Ga", 0.9968, 0.9977, 0.0001], ["Ga", 0.1662, 0.3308, 0.9993], ["Ga", 0.3292, 0.6644, 0.001], ["Ga", 0.3249, 0.1638, 0.9996], ["Ga", 0.4989, 0.497, 0.9974], ["Ga", 0.6624, 0.8343, 0.9995], ["Ga", 0.4952, 0.9977, 1.0], ["Ga", 0.6656, 0.3308, 0.0002], ["Ga", 0.8324, 0.6599, 0.9991], ["Ga", 0.8319, 0.1652, 0.0066], ["N", 0.1635, 0.6649, 0.014], ["N", 0.3276, 0.9979, 0.0125], ["N", 0.1608, 0.1646, 0.0138], ["N", 0.3325, 0.4957, 0.0125], ["N", 0.4967, 0.8324, 0.0135], ["N", 0.4966, 0.329, 0.0119], ["N", 0.6658, 0.666, 0.0113], ["N", 0.8313, 0.9976, 0.0138], ["N", 0.6642, 0.1637, 0.0137], ["N", 0.8315, 0.4961, 0.0146], ["N", 0.9965, 0.8309, 0.012], ["N", 0.0009, 0.3321, 0.0132], ["Ga", 0.1667, 0.6675, 0.0532], ["Ga", 0.3318, 0.9995, 0.0524], ["Ga", 0.1662, 0.1666, 0.0532], ["Ga", 0.3339, 0.4994, 0.0525], ["Ga", 0.4995, 0.8333, 0.053], ["Ga", 0.4992, 0.3329, 0.0523], ["Ga", 0.6665, 0.666, 0.052], ["Ga", 0.8332, 0.9979, 0.0539], ["Ga", 0.6647, 0.1664, 0.0538], ["Ga", 0.8332, 0.5, 0.0535], ["Ga", 0.9999, 0.8325, 0.0523], ["Ga", 0.0022, 0.335, 0.0537], ["N", 0.0, 0.5, 0.0662], ["N", 0.1667, 0.8333, 0.0662], ["N", 0.0, 0.0, 0.0662], ["N", 0.1667, 0.3333, 0.0662], ["N", 0.3333, 0.6667, 0.0662], ["N", 0.3333, 0.1667, 0.0662], ["N", 0.5, 0.5, 0.0662], ["N", 0.6667, 0.8333, 0.0662], ["N", 0.5, 0.0, 0.0662], ["N", 0.6667, 0.3333, 0.0662], ["N", 0.8333, 0.6667, 0.0662], ["N", 0.8333, 0.1667, 0.0662], ["Ga", 0.0, 0.5, 0.1063], ["Ga", 0.1667, 0.8333, 0.1063], ["Ga", 0.0, 0.0, 0.1063], ["Ga", 0.1667, 0.3333, 0.1063], ["Ga", 0.3333, 0.6667, 0.1063], ["Ga", 0.3333, 0.1667, 0.1063], ["Ga", 0.5, 0.5, 0.1063], ["Ga", 0.6667, 0.8333, 0.1063], ["Ga", 0.5, 0.0, 0.1063], ["Ga", 0.6667, 0.3333, 0.1063], ["Ga", 0.8333, 0.6667, 0.1063], ["Ga", 0.8333, 0.1667, 0.1063], ["N", 0.1667, 0.6667, 0.1193], ["N", 0.3333, 1.0, 0.1193], ["N", 0.1667, 0.1667, 0.1193], ["N", 0.3333, 0.5, 0.1193], ["N", 0.5, 0.8333, 0.1193], ["N", 0.5, 0.3333, 0.1193], ["N", 0.6667, 0.6667, 0.1193], ["N", 0.8333, 1.0, 0.1193], ["N", 0.6667, 0.1667, 0.1193], ["N", 0.8333, 0.5, 0.1193], ["N", 0.0, 0.8333, 0.1193], ["N", 1.0, 0.3333, 0.1193], ["Ga", 0.1667, 0.6667, 0.1594], ["Ga", 0.3333, 1.0, 0.1594], ["Ga", 0.1667, 0.1667, 0.1594], ["Ga", 0.3333, 0.5, 0.1594], ["Ga", 0.5, 0.8333, 0.1594], ["Ga", 0.5, 0.3333, 0.1594], ["Ga", 0.6667, 0.6667, 0.1594], ["Ga", 0.8333, 1.0, 0.1594], ["Ga", 0.6667, 0.1667, 0.1594], ["Ga", 0.8333, 0.5, 0.1594], ["Ga", 0.0, 0.8333, 0.1594], ["Ga", 1.0, 0.3333, 0.1594], ["N", 0.0, 0.5, 0.1725], ["N", 0.1667, 0.8333, 0.1725], ["N", 0.0, 0.0, 0.1725], ["N", 0.1667, 0.3333, 0.1725], ["N", 0.3333, 0.6667, 0.1725], ["N", 0.3333, 0.1667, 0.1725], ["N", 0.5, 0.5, 0.1725], ["N", 0.6667, 0.8333, 0.1725], ["N", 0.5, 0.0, 0.1725], ["N", 0.6667, 0.3333, 0.1725], ["N", 0.8333, 0.6667, 0.1725], ["N", 0.8333, 0.1667, 0.1725], ["Ga", 0.0, 0.5, 0.2125], ["Ga", 0.1667, 0.8333, 0.2125], ["Ga", 0.0, 0.0, 0.2125], ["Ga", 0.1667, 0.3333, 0.2125], ["Ga", 0.3333, 0.6667, 0.2125], ["Ga", 0.3333, 0.1667, 0.2125], ["Ga", 0.5, 0.5, 0.2125], ["Ga", 0.6667, 0.8333, 0.2125], ["Ga", 0.5, 0.0, 0.2125], ["Ga", 0.6667, 0.3333, 0.2125], ["Ga", 0.8333, 0.6667, 0.2125], ["Ga", 0.8333, 0.1667, 0.2125], ["N", 0.1667, 0.6667, 0.2256], ["N", 0.3333, 1.0, 0.2256], ["N", 0.1667, 0.1667, 0.2256], ["N", 0.3333, 0.5, 0.2256], ["N", 0.5, 0.8333, 0.2256], ["N", 0.5, 0.3333, 0.2256], ["N", 0.6667, 0.6667, 0.2256], ["N", 0.8333, 1.0, 0.2256], ["N", 0.6667, 0.1667, 0.2256], ["N", 0.8333, 0.5, 0.2256], ["N", 0.0, 0.8333, 0.2256], ["N", 1.0, 0.3333, 0.2256], ["H", 0.3333, 1.0, 0.2465], ["H", 0.1667, 0.1667, 0.2465], ["H", 0.3333, 0.5, 0.2465], ["H", 0.5, 0.8333, 0.2465], ["H", 0.6667, 0.6667, 0.2465], ["H", 0.6667, 0.1667, 0.2465], ["H", 0.8333, 0.5, 0.2465], ["H", 0.0, 0.8333, 0.2465], ["H", 1.0, 0.3333, 0.2465], ["O", 0.7311, 0.4081, 0.8424], ["Zn", 0.4078, 0.3158, 0.808], ["Zn", 0.1004, 0.7242, 0.9268], ["O", 0.4633, 0.9411, 0.7666], ["Zn", 0.149, 0.5035, 0.6338], ["Si", 0.6392, 0.8874, 0.8885], ["Si", 0.8577, 0.8616, 0.8054], ["O", 0.7944, 0.9165, 0.9], ["O", 0.5325, 0.2415, 0.8094], ["O", 0.495, 0.0075, 0.6114], ["Zn", 0.4301, 0.2893, 0.6833], ["O", 0.4067, 0.0962, 0.6681], ["O", 0.724, 0.6273, 0.8641], ["O", 0.3393, 0.1969, 0.6098], ["Zn", 0.1007, 0.5654, 0.817], ["Zn", 0.6455, 0.437, 0.8764], ["O", 0.8964, 0.061, 0.6646], ["O", 0.1972, 0.6664, 0.659], ["O", 0.4984, 0.4775, 0.9607], ["O", 0.6394, 0.2714, 0.8936], ["Zn", 0.1955, 0.5024, 0.941], ["O", 0.3194, 0.6568, 0.9644], ["Si", 0.3335, 0.3327, 0.623], ["O", 0.5613, 0.7287, 0.7467], ["Zn", 0.4822, 0.755, 0.9431], ["Zn", 0.1314, 0.968, 0.7788], ["Zn", 0.3679, 0.8459, 0.7327], ["Si", 0.5256, 0.5295, 0.9292], ["O", 0.1857, 0.3235, 0.6115], ["O", 0.2128, 0.8652, 0.7185], ["O", 0.731, 0.1773, 0.8158], ["O", 0.1753, 0.6109, 0.9097], ["O", 0.8636, 0.53, 0.6557], ["O", 0.8496, 0.469, 0.9199], ["Zn", 0.5353, 0.6543, 0.6279], ["O", 0.7776, 0.858, 0.7773], ["Zn", 0.1018, 0.094, 0.8374], ["O", 0.0093, 0.0098, 0.6108], ["O", 0.164, 0.9972, 0.8585], ["O", 0.6655, 0.5965, 0.6466], ["O", 0.0059, 0.8012, 0.9073], ["O", 0.3293, 0.0351, 0.9101], ["Si", 0.1365, 0.1573, 0.9487], ["O", 0.6757, 0.6713, 0.9256], ["Si", 0.7677, 0.5486, 0.6321], ["O", 0.0219, 0.368, 0.7548], ["Zn", 0.1424, 0.9948, 0.8976], ["O", 0.0491, 0.6651, 0.7568], ["Zn", 0.333, 0.2397, 0.7447], ["O", 0.7863, 0.1537, 0.7547], ["O", 0.549, 0.9639, 0.7121], ["Zn", 0.3709, 0.0627, 0.6299], ["O", 0.5347, 0.7416, 0.872], ["O", 0.2089, 0.4958, 0.8587], ["Zn", 0.3172, 0.4857, 0.7935], ["O", 0.7716, 0.8703, 0.8312], ["O", 0.7079, 0.3423, 0.9639], ["Zn", 0.5986, 0.6862, 0.8382], ["Zn", 0.669, 0.9919, 0.8306], ["Zn", 0.346, 0.6894, 0.6819], ["O", 0.169, 0.826, 0.961], ["O", 0.051, 0.65, 0.8453], ["O", 0.8499, 0.6248, 0.9629], ["O", 0.9964, 0.4752, 0.6108], ["O", 0.521, 0.8292, 0.8131], ["Zn", 0.8942, 0.274, 0.7891], ["Zn", 0.8389, 0.3294, 0.6318], ["O", 0.7266, 0.5796, 0.7535], ["O", 0.9324, 0.2252, 0.7071], ["Si", 0.8455, 0.4823, 0.9531], ["O", 0.6591, 0.8295, 0.6116], ["O", 0.1276, 0.1451, 0.9165], ["Si", 0.7945, 0.3157, 0.9041], ["O", 0.3374, 0.645, 0.6132], ["Zn", 0.1533, 0.8542, 0.8378], ["Zn", 0.0353, 0.8685, 0.627], ["Zn", 0.4556, 0.2193, 0.9096], ["O", 0.699, 0.3992, 0.6142], ["Zn", 0.4258, 0.0909, 0.7823], ["Si", 0.1331, 0.349, 0.8414], ["Zn", 0.8207, 0.7378, 0.8955], ["Zn", 0.608, 0.8281, 0.7095], ["O", 0.7994, 0.1929, 0.9219], ["O", 0.4949, 0.025, 0.9634], ["Si", 0.0561, 0.7648, 0.7314], ["O", 0.2034, 0.8684, 0.6132], ["O", 0.8122, 0.4092, 0.7925], ["Zn", 0.3526, 0.8134, 0.7988], ["Zn", 0.9188, 0.9152, 0.6804], ["Si", 0.8962, 0.2023, 0.6748], ["Zn", 0.8018, 0.7843, 0.7422], ["Zn", 0.1491, 0.5628, 0.7526], ["Zn", 0.3388, 0.8076, 0.6308], ["O", 0.8196, 0.1537, 0.6122], ["Zn", 0.0611, 0.5364, 0.8769], ["O", 0.9914, 0.4885, 0.9635], ["O", 0.0131, 0.9986, 0.8045], ["O", 0.4979, 0.8672, 0.6572], ["O", 0.0114, 0.3248, 0.6549], ["O", 0.3987, 0.5636, 0.9215], ["Zn", 0.6356, 0.0553, 0.9385], ["O", 0.0447, 0.2056, 0.8588], ["O", 0.1506, 0.3073, 0.9608], ["Zn", 0.808, 0.4715, 0.6935], ["O", 0.8709, 0.6796, 0.6116], ["O", 0.0656, 0.8883, 0.6667], ["O", 0.9888, 0.0219, 0.9621], ["O", 0.9093, 0.3478, 0.8806], ["O", 0.5107, 0.4104, 0.9074], ["Zn", 0.9934, 0.1571, 0.6282], ["Zn", 0.6024, 0.1024, 0.7418], ["O", 0.0107, 0.8708, 0.7456], ["O", 0.6658, 0.8737, 0.963], ["Si", 0.6989, 0.3074, 0.8162], ["O", 0.3769, 0.4352, 0.7577], ["Zn", 0.5483, 0.0455, 0.6768], ["Zn", 0.6485, 0.3945, 0.7382], ["O", 0.6922, 0.0249, 0.8692], ["Zn", 0.8733, 0.5929, 0.7776], ["O", 0.747, 0.194, 0.6664], ["O", 0.2795, 0.6488, 0.7227], ["Zn", 0.054, 0.7008, 0.6713], ["O", 0.8119, 0.3647, 0.724], ["O", 0.3449, 0.3421, 0.6549], ["Zn", 0.347, 0.6132, 0.8869], ["O", 0.0344, 0.3673, 0.8188], ["Zn", 0.3208, 0.9946, 0.9473], ["O", 0.508, 0.5368, 0.8093], ["Zn", 0.6357, 0.6055, 0.6861], ["Zn", 0.5746, 0.5837, 0.7717], ["O", 0.6127, 0.4295, 0.6987], ["Zn", 0.649, 0.9824, 0.6291], ["O", 0.5136, 0.2108, 0.7472], ["O", 0.2778, 0.186, 0.7086], ["O", 0.7662, 0.7989, 0.703], ["O", 0.2355, 0.8938, 0.8022], ["Zn", 0.597, 0.8585, 0.7763], ["Zn", 0.3954, 0.5618, 0.7289], ["Si", 0.8907, 0.2813, 0.7343], ["O", 0.8778, 0.7225, 0.8068], ["O", 0.5464, 0.8911, 0.9141], ["O", 0.9569, 0.6676, 0.7064], ["O", 0.2412, 0.6083, 0.7898], ["Zn", 0.854, 0.6115, 0.8396], ["O", 0.2895, 0.1583, 0.7806], ["O", 0.4619, 0.4726, 0.6084], ["Zn", 0.8102, 0.8792, 0.9392], ["Zn", 0.8863, 0.1484, 0.8827], ["Zn", 0.2348, 0.0129, 0.6924], ["O", 0.2447, 0.323, 0.8236], ["O", 0.269, 0.1452, 0.9627], ["O", 0.477, 0.6328, 0.6921]]}, "definitions": "The barrier for holes is the channel's valence edge less the insulator's, and that for electrons is the insulator's conduction edge less the channel's. By our own rule, the glass's valence edge passes over one filled level for every 20 anions, which in oxides usually puts it 0.2 to 0.7 eV under the highest, and with nitrogen can put it further. Its conduction edge passes over up to as many empty levels that are spread over fewer than ten atoms.", "run_times": ["r²SCAN and HSE06 on the channel's crystal (4 atoms): 11 s on 16 vCPUs (Intel Xeon).", "melt, quench and vibrations of the glass with PET-MAD, 6 runs (132 atoms): 2,754 to 3,947 s each on 4 vCPUs (AMD EPYC).", "r²SCAN relaxation of the glass in the DFT code, 6 runs (132 atoms): 155 to 936 s each on 16 vCPUs (AMD EPYC, Intel Xeon).", "levels of the glass in the DFT code, once with HSE06 and twice with dielectric-dependent PBE0, 6 runs (132 atoms): 481 to 1,036 s each on 16 vCPUs (AMD EPYC, Intel Xeon).", "melt and quench of the insulator on the channel with PET-MAD, 10 runs (320 atoms): 1,332 to 3,681 s each on 16 vCPUs (AMD EPYC).", "r²SCAN relaxation of the stack in the DFT code, 10 runs (410 atoms): 461 to 967 s each on 16 vCPUs (AMD EPYC, Intel Xeon)."]}